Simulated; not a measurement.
{"formula": "Pd2PtAs", "space_group": "Cmcm", "property": "relaxed structure and formation energy", "method": {"name": "r²SCAN", "program": "our DFT code", "known_error": "On compounds other than oxides and halides in our tests, it missed measured formation enthalpies by 0.06 eV per atom and volumes by 1.6% on average. Its competing phases and elements may have used any of our builds. Put on one zero, their energies agreed within 0.13 meV per atom in nine of ten, but about one magnetic run in fifty ended in another state."}, "notes": ["A learned potential took the relaxation's first steps, and DFT finished it. No distortion of lower symmetry was looked for, except any that an order of spins or orbitals brings, so the crystal may be unstable against one.", "The values with spin–orbit coupling rest on a further run, with no atom moved. All the others leave it out. In our tests on six compounds, our DFT code and VASP differed by 0.01 eV per atom on average in the coupling's effect on the formation energy.", "The hull is built from a list of measured and predicted phases of these elements, in the same method. Most of those were relaxed by a learned potential and then loosely by DFT, which in a few left the potential's cell as it was.", "In our tests the cohesive energies of 22 transition metals missed by 0.4 eV per atom on average, and a compound carries its elements' errors in proportion.", "The states at the Fermi level are averaged over about 0.1 eV.", "The formation energy is relative to fcc Pd (ferromagnetic in r²SCAN, unlike the real metal; the moments lower that metal by about 10 meV per Pd atom), fcc Pt and black As (not its usual form).", "Our list of phases has no other structure of this formula, so none was compared."], "structure": {"cell": {"a": 3.824, "b": 8.394, "c": 7.759}, "sites": [["Pd", "8f", 0, 0.1465, 0.0656], ["Pt", "4c", 0, 0.4572, 0.25], ["As", "4c", 0, 0.7633, 0.25]], "relaxed_in": "r²SCAN", "before_relaxation": {"source": "a calculated one from the Alexandria database", "space_group": "Cmcm", "cell": {"a": 3.864, "b": 8.539, "c": 7.741}, "sites": [["Pd", "8f", 0, 0.1457, 0.0649], ["Pt", "4c", 0, 0.4557, 0.25], ["As", "4c", 0, 0.7611, 0.25]]}}, "values": {"formation_energy_eV_per_atom": -0.258, "energy_above_hull_meV_per_atom": 65, "cohesive_energy_eV_per_atom": 4.45, "band_gap_eV": 0.0, "states_at_fermi_level_per_eV_per_atom": 0.37, "unenhanced_sommerfeld_coefficient_mJ_per_K2_per_mol_of_atoms": 0.87, "density_g_per_cm3": 12.88, "volume_Å3_per_atom": 15.57, "magnetic_order": "none", "formation_energy_with_spin_orbit_eV_per_atom": -0.238, "band_gap_with_spin_orbit_eV": 0.0, "states_at_fermi_level_with_spin_orbit_per_eV_per_atom": 0.37, "dimensions_of_bonding": 3, "is_polar": false, "nearest_neighbours_Å": {"Pt–As": 2.51, "Pd–As": 2.56}, "neighbours": {"Pd": "3 As (1 at 2.56 and 2 at 2.58 Å), 4 Pd (1 at 2.66, 2 at 2.78 and 1 at 2.86 Å) and 5 Pt (2 at 2.87, 1 at 2.97 and 2 at 3.23 Å)", "Pt": "3 As (2 at 2.51 and 1 at 2.57 Å) and 10 Pd (4 at 2.87, 2 at 2.97 and 4 at 3.23 Å)", "As": "3 Pt (2 at 2.51 and 1 at 2.57 Å) and 6 Pd (2 at 2.56 and 4 at 2.58 Å)"}, "shortest_distances_of_other_pairs_Å": {"Pt–Pt": 3.82}, "lowest_mixture_of_other_formulas": [{"formula": "Pd3As", "space_group": "I-4", "share_of_atoms": 0.667, "formation_energy_eV_per_atom": -0.368, "structure_is_from": "the Materials Project"}, {"formula": "Pt5As2", "space_group": "C2/c", "share_of_atoms": 0.292, "formation_energy_eV_per_atom": -0.269, "structure_is_by_analogy": true}, {"formula": "Pt", "share_of_atoms": 0.042}], "energy_above_that_mixture_meV_per_atom": 65}, "notes_on_the_results": {"notes": ["Through its 3 As, Pd shares edges with 3 Pd and 1 Pt, and corners with 9 Pd (Pd–As–Pd 96 to 146°) and 7 Pt. Through its 3 As, Pt shares edges with 2 Pd, and corners with 14 Pd and 6 Pt (Pt–As–Pt 99 to 130°).", "No lower state came from starting with parallel spins."]}, "run_times": {"relaxation_and_ground_state": ["The learned potential PET-MAD, first guess at the structure, which DFT may not use (8 atoms): 11 s on 4 vCPUs (AMD EPYC).", "Our DFT code, r²SCAN single point, 5 runs (8 atoms): from 19 s (80 k-points, spin-polarised) to 37 s (800 k-points) on 4 vCPUs (Intel Xeon), summing to 2.2 min.", "Our DFT code, r²SCAN relaxation, 2 runs (8 atoms, 6 steps): 8 s (320 k-points) and 14 s (800 k-points) on 16 vCPUs (AMD EPYC).", "Our DFT code, r²SCAN single point with band energies (8 atoms, 400 k-points, bands at 333 k-points): 30 s on 16 vCPUs (Intel Xeon).", "Our DFT code, r²SCAN single point with density of states (8 atoms, 144 k-points, 1,152-point k-mesh for the density of states): 34 s on 4 vCPUs (Intel Xeon).", "Our DFT code, r²SCAN+SOC single point with density of states (8 atoms, 144 k-points, 1,152-point k-mesh for the density of states): 15 s on 16 vCPUs (AMD EPYC).", "Together these used 30 vCPU-minutes."]}}